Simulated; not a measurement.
{"formula": "RbBO2", "space_group": "R-3c", "property": "relaxed structure and ground state", "method": {"name": "LDA", "program": "dft", "in_general": "The crystal is relaxed with density functional theory in a plane-wave PAW code, using LDA, the local density approximation, with spin. DFT starts from a learned potential's guess (PET-MAD or PET-OMat) where that lies near the starting structure, and from the starting structure too where the guess goes far. A few collinear magnetic orders are tried wherever a moment survives, and the relaxation keeps the starting symmetry unless such an order lowers it. All this is at 0 K, for perfectly ordered crystals, without zero-point energy, spin–orbit coupling, a Hubbard U or long-range dispersion forces.", "caveats": ["Its PAW files were made for PBE, and in tests two programs' LDA formation energies typically differed by 0.01 eV per atom, and by 0.02 in oxides."]}, "values": {"volume_Å3_per_atom": 14.86, "density_g_per_cm3": 3.58, "formation_energy_eV_per_atom": -2.524, "band_gap_eV": 4.05, "least_direct_gap_eV": 4.05, "magnetic_order": "none"}, "structure": {"cell": {"a": 12.93, "c": 7.392}, "sites": [["Rb", "18e", 0.4385, 0, 0.25], ["B", "18e", 0.1111, 0, 0.25], ["O", "18e", 0.2127, 0, 0.25], ["O", "18e", 0.8937, 0, 0.25]], "relaxed_in": "LDA", "starting_structure": "a measured one from the Crystallography Open Database", "before_relaxation": {"space_group": "R-3c", "cell": {"a": 13.157, "c": 7.743}, "sites": [["Rb", "18e", 0.4382, 0, 0.25], ["B", "18e", 0.1092, 0, 0.25], ["O", "18e", 0.2091, 0, 0.25], ["O", "18e", 0.8954, 0, 0.25]]}}, "measured": ["Measured at an unlisted temperature: a = 13.157 Å and c = 7.743 Å (Schmid and Schnick, Acta Crystallographica C, 2004; COD 2014187). The relaxed volume is 7.8% smaller. In the measured cell, the relaxed fractional coordinates put every atom within 0.05 Å of its measured place."], "notes_on_the_results": {"notes": ["Relaxed RbBO₂: space group R-3c, 24 atoms in the primitive cell, 14.86 Å³ per atom, 3.58 g/cm³", "Neighbours: Rb has 7 O at 2.83 to 2.92 Å. B has 3 O (1 at 1.31 and 2 at 1.41 Å). O1 has 1 B at 1.31 Å and 5 Rb (2 at 2.84, 2 at 2.87 and 1 at 2.92 Å). O2 has 2 B at 1.41 Å (124° apart) and 2 Rb at 2.83 Å. The shortest Rb–B distance is 3.16 Å and Rb–Rb 3.41 Å.", "Formation energy: −2.524 eV per atom, from bcc Rb (space group Im-3m), α-rhombohedral B (space group R-3m) and O₂ molecules.", "Magnetism: no moments survive from a start with parallel spins.", "Band gap (LDA): 4.05 eV, direct, at Γ."]}, "run_times": {"this_calculation": ["The learned potential PET-MAD, first guess at the structure, which DFT may not use (24 atoms): 9 s on 4 vCPUs (AMD EPYC).", "LDA single point, 2 runs (24 atoms): 8 s (5×5×5 k-mesh) and 10 s (3×3×3 k-mesh, spin-polarised) on 4 vCPUs (AMD EPYC).", "LDA relaxation (24 atoms, 3×3×3 k-mesh, 7 steps): 8 s on 4 vCPUs (AMD EPYC).", "LDA single point with band energies (24 atoms, 3×3×3 k-mesh, bands at 44 k-points): 5 s on 16 vCPUs (AMD EPYC).", "LDA single point with band energies (24 atoms, 3×3×3 k-mesh, bands at 3 k-points): 4 s on 4 vCPUs (AMD EPYC).", "Together these used 3.9 vCPU-minutes."]}}